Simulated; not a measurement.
{"formula": "Y2Ni5Zn12", "space_group": "R-3m", "property": "electric field gradients and quadrupole couplings", "method": {"name": "r²SCAN", "program": "our DFT code", "known_error": "In our tests on 74 crystals, 83 quadrupole couplings of various elements lay typically 10% from the measured ones, and within 25% four times in five, though small ones can be far off."}, "notes": ["The gradients are for atoms at rest. Vzz is the tensor's principal value of largest size. A coupling is the size of eQVzz/h, for the isotope's tabulated quadrupole moment Q (Stone, IAEA, INDC(NDS)-0833, 2021). A site's number counts its element's sites in the structure's order."], "caution": "Some of these results are doubtful; see the notes after them.", "values": {"sites": {"Y": {"Vzz_1e21_V_per_m2": 0.34, "asymmetry": 0.0}, "Ni1": {"Vzz_1e21_V_per_m2": 1.81, "asymmetry": 0.0, "isotope": "61Ni", "quadrupole_coupling_size_MHz": 7.1, "highest_NQR_line_MHz": 3.55}, "Ni2": {"Vzz_1e21_V_per_m2": 0.92, "asymmetry": 0.73, "isotope": "61Ni", "quadrupole_coupling_size_MHz": 3.59, "highest_NQR_line_MHz": 1.95}, "Zn1": {"Vzz_1e21_V_per_m2": -5.5, "asymmetry": 0.01, "Vzz_axis": "at 15° to its shortest bond (to Ni)", "isotope": "67Zn", "quadrupole_coupling_size_MHz": 16.2, "highest_NQR_line_MHz": 4.86}, "Zn2": {"Vzz_1e21_V_per_m2": -3.06, "asymmetry": 0.89, "Vzz_axis": "at right angles to c", "isotope": "67Zn", "quadrupole_coupling_size_MHz": 9.02, "highest_NQR_line_MHz": 2.43}}}, "structure": {"cell": {"a": 8.695, "c": 12.5}, "sites": [["Y", "6c", 0, 0, 0.3305], ["Ni", "6c", 0, 0, 0.1011], ["Ni", "9d", 0.5, 0, 0.5], ["Zn", "18f", 0.2851, 0, 0], ["Zn", "18h", 0.1618, 0.8382, 0.1819]], "relaxed_in": "r²SCAN", "starting_structure": "a calculated one from the Alexandria database"}, "ground_state": {"method": "r²SCAN", "program": "our DFT code", "energy_above_hull_meV_per_atom": 34, "magnetic_order": "none"}, "notes_on_the_results": {"notes": ["The gradient at Ni1 and Ni2 is less sure than the known error says. In our repeats of gradients over 0.3 × 10²¹ V/m² that passed our other checks, our DFT code's and VASP's sizes differed by over a quarter at 17 of 48 sites of Ni and 12 of 44 of Ir, against 4% of all others.", "At Y, Ni1 and Ni2, a coarser mesh of k-points may change the gradient by up to a quarter, or by 0.04 × 10²¹ V/m² where it is small.", "Where the asymmetry is near 1, Vzz's sign and axis say little."]}, "run_times": {"this_property": ["Our DFT code, r²SCAN single point with electric field gradients, 2 runs (19 atoms): 34 s (400 k-points) and 35 s (864 k-points) on 16 vCPUs (Intel Xeon)."]}}